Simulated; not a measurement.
{"formula": "EuAgP", "space_group": "P6_3/mmc", "property": "surface energy and work function", "of": {"face": "(1 0 -1 0)", "termination": "half a plane of Eu, with AgP at 1.26 Å beneath it as cut"}, "method": {"name": "r²SCAN on a slab", "program": "dft", "known_error": "In our r²SCAN tests on four faces of Fe and Ni, work functions were 0.25 to 1.0 eV too low, and Fe's mean surface energy matched measurement; other magnets' are untested."}, "notes": ["The slab was started in the crystal's magnetic order, and no other was tried at the face.", "The surface stress is rough: in our test on one face of a metal, it went from 0.8 to 1.9 N/m with the mesh and the thickness.", "The moments are sizes, for each element's outermost atoms, however deep those lie. Each is within a sphere whose radius is about 0.4 of its atom's shortest bond, so a change in that bond at the face changes the value by that alone.", "The cut leaves half of one plane on each side, and a face that ends in a whole plane can have very different values.", "The cut breaks 17.1 Eu–Ag (3.22 Å), 17.1 Eu–P (3.22 Å) and 5.7 Ag–P (2.53 Å) bonds per nm², for the two new faces together.", "The slab is bare and stoichiometric. A learned potential (PET-OMat) chose its cut and starting positions, from which r²SCAN relaxed it. A reconstruction may have been missed, and no other thickness was tried.", "The remaining notes are on the crystal's structure and ground state.", "r²SCAN can make the volume of a compound of divalent Eu 5% too small.", "r²SCAN can choose the wrong magnetic order in a metal."], "caution": "Some of these results are doubtful; see the notes after them.", "values": {"surface_energy_J_per_m2": 1.04, "work_function_eV": 1.96, "tensile_surface_stress_averaged_over_directions_N_per_m": 0.7, "outer_atoms_move_out_from_slab_middle_A": {"Eu": -0.35}, "moment_within_spheres_of_topmost_atoms_μB": {"Eu": 6.87}, "their_moment_within_spheres_in_the_crystal_μB": {"Eu": 6.86}}, "structure": {"cell": {"a": 4.375, "c": 8.009}, "sites": [["Eu", "2a", 0, 0, 0], ["Ag", "2c", "1/3", "2/3", 0.25], ["P", "2d", "1/3", "2/3", 0.75]], "relaxed_in": "r²SCAN", "starting_structure": "a measured one from the Crystallography Open Database", "slab": {"atoms": 36, "thickness_A": 11.4, "surface_cell": {"a": 8.01, "b": 8.75, "gamma": 90.0}}}, "ground_state": {"method": "r²SCAN", "program": "dft", "energy_above_hull_meV_per_atom": 0, "magnetic_order": "ferromagnetic"}, "notes_on_the_results": {"notes": ["Relaxing forms new Ag–P bonds of 2.53 Å in place of severed ones.", "It moves Ag atoms by up to 2.0 Å, so the values are of a face that has rearranged, and may no longer end as it was cut.", "The remaining notes are on the crystal's structure and ground state.", "r²SCAN puts europium's filled 4f states too high, which often closes a gap, and then makes its magnetic order unreliable. In that functional the crystal's electrons nearly fill whole bands, so the real one may well be a semiconductor."]}, "run_times": {"this_property": ["The learned potential PET-OMat, first guess at the structure, which DFT may not use (6 atoms): 8 s on 4 vCPUs (AMD EPYC).", "The learned potential PET-OMat, screening and relaxations of candidate slabs, 3 runs (at most 96 atoms): from 27 s (1 face) to 4.9 min (13 faces) on 16 vCPUs (AMD EPYC), summing to 6.2 min.", "r²SCAN relaxation in a fixed cell, 3 runs (spin-polarised, cell with vacuum): from 82 s (24 atoms, 45 k-points, 5 steps) to 2.3 min (36 atoms, 25 k-points, 4 steps) on 16 vCPUs (AMD EPYC), summing to 5.3 min.", "r²SCAN single point, 5 runs (spin-polarised): from 55 s (12 atoms, 936 k-points) to 2.5 min (36 atoms, 49 k-points, cell with vacuum) on 16 vCPUs (AMD EPYC), summing to 7.3 min.", "r²SCAN single point (6 atoms, 1,560 k-points, spin-polarised): 2.8 min on 4 vCPUs (AMD EPYC).", "Together these used 5.2 vCPU-hours.", "These runs were for 3 cuts of its faces together."]}}